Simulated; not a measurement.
{"formula": "Sc2CSe", "space_group": "R-3m", "property": "band gap", "method": {"name": "HSE06, without phonons or spin–orbit coupling", "program": "dft", "known_error": "In our tests HSE06 closed several narrow gaps, of up to 0.3 eV, and an optical one of 0.75 eV. A zero can also be false where the real crystal has a lower symmetry."}, "notes": ["The calculation keeps the crystal's symmetry, so it could miss a gap that needs orbitals or charges to order, or atoms to pair."], "caution": "The crystal's structure or ground state is in some doubt; see the notes after the results.", "values": {"band_gap_eV": 0.0}, "structure": {"cell": {"a": 3.509, "c": 18.384}, "sites": [["Sc", "6c", 0, 0, 0.2675], ["C", "3a", 0, 0, 0], ["Se", "3b", 0, 0, 0.5]], "relaxed_in": "r²SCAN", "starting_structure": "a calculated one from the Alexandria database"}, "ground_state": {"method": "r²SCAN", "program": "dft", "energy_above_hull_meV_per_atom": 7, "band_gap_eV": 0.0, "magnetic_order": "none"}, "notes_on_the_results": {"notes": ["The valence and conduction bands overlap, by at least 0.06 eV.", "The remaining notes are on the crystal's structure and ground state.", "The crystal lies 7 meV per atom above another structure of this formula, one from OQMD in space group P6_3/mmc."]}, "run_times": {"this_property": ["HSE06 single point (4 atoms, 256 k-points): 9 s on 16 vCPUs (AMD EPYC)."]}}